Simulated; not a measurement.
{"formula": "Mg8Ag6Al", "space_group": "R-3", "property": "Bader charges", "method": {"name": "r²SCAN, with Bader's analysis of the density", "program": "our DFT code", "known_error": "In our tests on over 100 crystals, our DFT code's and VASP's mean charges of an element differed by 0.01 e in the median, and by about 0.3 e at most, in perchlorates, where our DFT code's match a calculation with all the electrons."}, "notes": ["Sites are numbered by element in the order of the structure's list, and are given only where an element's atoms differ by 0.05 e or more.", "A Bader charge is not an oxidation state: in a salt it's usually smaller, and in an alloy it also counts how the atoms share the space.", "Our own script averages the atoms' charges, and gives any maximum of the density on a bond between two like atoms of a non-metal or metalloid to those atoms.", "Electrons between the atoms, as in an electride, count as an atom's unless the density has a maximum there."], "values": {"mean_charges_e": {"Mg": 1.46, "Ag": -2.11, "Al": 0.96}, "charges_of_unlike_sites_e": {"Mg1": 1.5, "Mg2": 1.45}, "mean_basin_volumes_Å3": {"Mg": 8.0, "Ag": 37.6, "Al": 14.8}}, "structure": {"cell": {"a": 7.876, "c": 17.038}, "sites": [["Mg", "6c", 0, 0, 0.3337], ["Mg", "18f", 0.0007, 0.3372, 0.8825], ["Ag", "18f", 0.0002, 0.6748, 0.9513], ["Al", "3a", 0, 0, 0]], "relaxed_in": "r²SCAN", "starting_structure": "a calculated one from the Alexandria database"}, "ground_state": {"method": "r²SCAN", "program": "our DFT code", "energy_above_hull_meV_per_atom": 76, "magnetic_order": "none"}, "run_times": {"this_property": ["Our DFT code, r²SCAN single point with Bader charges (15 atoms, 324 k-points): 19 s on 16 vCPUs (Intel Xeon)."]}}